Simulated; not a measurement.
{"film": "amorphous Ga₂O₃", "defect": "a proton", "series": "Protons in whole cells of amorphous In–Ga–Zn oxides, from film to film", "method": "Plane-wave PAW DFT in our DFT code, at the one k-point (¼, ¼, ¼) and at the film's own fixed lattice. r²SCAN found the structures, with the middle of a smooth cutoff at 330 eV in the searches and then at 540 eV. HSE06, DD-PBE0 and HISS are single points at those structures, at 510 eV. DD-PBE0 has 1/ε∞ = 0.307 of exact exchange, by the film's calculated ε∞, and HISS is a double range-separated hybrid. An even number of electrons was relaxed without spin, and then tested for a lower magnetic state in r²SCAN, but not in the hybrids. \"HSE06, relaxed\" has each structure converged again in HSE06. The search alone was at the k-point (½, ½, ½). A site is named by the metals about its O in the perfect film. The proton was relaxed from three starts on every O, and from more on the lower ones, with no anneal of the film. The hydride was relaxed in holes throughout the cell, and again about the lowest. A minimum or a hop wasn't kept if its atoms that move over 0.5 Å are 20 or more, and form a chain across the cell, and so join their own images. A glass can relax for good when it's disturbed. So at low or limiting minima the defect was undone and the film relaxed, and any gain of over 0.05 eV was added back there, and at each minimum that is nearer to that film than to the first. That test can miss a gain, so a low site may still owe some of its depth to one. It can also find a gain that a form hadn't taken, which puts that form too high. H⁻ was also searched at a few single sites of the same cell, at (¼, ¼, ¼) and with its hops. The lowest of those forms count too where, after tests for a chain and for a gain, they lie clearly under the others in r²SCAN or in a hybrid's single point. At −1, H was also searched throughout the cell as a hydroxyl beside two electrons that metals trap, mostly by drawing two metals together as the O between them made way. That search was at (¼, ¼, ¼), and passed over any form whose undoing left the glass itself lower. Each such form has its own correction for images. It had no hops, so how fast it arises is unknown. The table's energies are r²SCAN single points at 540 eV on the search's structures. An O's lowest minimum may also be one that the search for hops came upon, and the low sites were searched hardest. The cell's lowest were relaxed again at 540 eV. A linear fit of ours, of the hybrids' energies to interatomic distances, then picked any further minima of charge +1 that a hybrid might put under the lowest, and up to three of those were converged too. One was passed over if it lay in another relaxed film, or if its own or a neighbour's undoing showed a gain in r²SCAN, or by that fit one of over half its depth in a hybrid. No value is the fit's. A formation energy has the Fermi level at the same method's conduction edge, with the atoms at rest, counts O from ½O₂ and H from ½H₂, and has Kumagai and Oba's correction for a charge's images, as the mean over the cell's converged structures at that charge. The level is the Fermi level at which the lowest forms that were found at the two charges tie, wherever they lie in the cell. It's counted from that edge, so one in the gap is negative. Lengths, charges and harmonic wavenumbers are r²SCAN's. In, Ga and Zn count as bonded to O within 2.65, 2.35 and 2.5 Å, and to H within 2.45, 2.2 and 2.25. A bond to O is broken or made if it passes that by 0.15 Å on both sides.", "film's_making": "The film is modelled by 8 cubic, periodic and stoichiometric cells of 180 atoms, with no surface and no hydrogen of their own. A learned potential cooled each from a melt, at 10 K/ps from 1,900 to 700 K, at no pressure. r²SCAN relaxed the cells to zero pressure, though a cube keeps a shear stress of about 1 GPa, and aged them: it put a vacancy (neutral, and +2) or a proton at each O, or a hydride beside each metal atom, relaxed, undid that and relaxed again, and kept any form that was over 0.04 eV lower with no O–O or metal–metal bond. A wider search can still find lower ones. A sputtered or ALD film isn't made so, and its structure may differ.", "known_errors": "In six cells of different compositions, r²SCAN's search for the proton went on with more starts at every O and about 70% more hops, which lowered the lowest site in one, by 0.06 eV. An anneal by a learned potential, of 32 ps at up to 900 K, then led to a deeper site in two, by 0.12 and 0.18 eV (9 and 15% of the long-range barrier), or in all six, by up to 0.5, if changes that span the cell count. None of those cells was of lowered density. Some of a site's depth in a hybrid may be a gain of the film's that r²SCAN lacks. The remaining tests were of defects at single sites in such films. Forms in five compositions were relaxed again in cells eight times as large, in r²SCAN at the lower cutoff and with no new search. Some bare vacancies then gave their electrons to the band, and fell by 0.4 to 1.5 eV (30% of r²SCAN's gap or more), so the small cell can hold forms that a film wouldn't. They were all three neutral ones whose filled level lay within 0.3 eV of the conduction edge, three of 13 from there to 0.7, and seven of nine at +1 within 0.6, but none of 13 deeper forms. With electrons kept at the defect, 39 levels moved by 0.05 eV (root mean square; 4% of that gap), and 81 formation energies by 0.06, but 20 others, in which more than five atoms move over 0.5 Å, by 0.18 (15%). At the same structures, 16 r²SCAN levels differed in VASP by 0.04 eV, and 40 formation energies by 0.07 (root mean squares; 3 and 5% of the gap). From each method's conduction edge, 29 levels lay on average 0.57 eV higher in r²SCAN than in the RPA with G₀W₀'s edge, and 0.40 higher in HSE06 (19 and 14% of G₀W₀'s gap). DD-PBE0's and HISS's differed from the RPA's by 2 and 5% of it (root mean squares), though their gaps are 17% wider. Those tests were made before the hydroxyl was searched at −1. With about twice the starts its energy stayed within 0.05 eV at 17 of 24 sites, fell at six, by up to 0.3 eV (about 25% of r²SCAN's gap), and rose at one, by 0.4. A site then also starts from the whole cell's other minima, which lowered about one in eight, by a median of 0.3 eV and up to 1.2. Others may be missed by as much. In cells eight times as large, 20 forms with two electrons trapped beside one H were relaxed again too. Five of the nine whose filled level lay over r²SCAN's conduction edge or within 0.3 eV of it gave them to the band, but none of 11 deeper ones. With their electrons kept, their levels moved by 0.05 eV (root mean square; 3% of r²SCAN's gap). With the hydroxyl, 13 r²SCAN levels differed in VASP by 0.02 eV (2% of the gap), and 11 lay on average 0.57 eV over the RPA's, HSE06's 0.36 over, DD-PBE0's 0.04 under and HISS's 0.06 over (19, 12, 1 and 2% of G₀W₀'s gap). The correction for images puts its whole charge at the H, which by a model of two point charges lowers its level by about 0.02 eV.", "lab_check": "We found no measured thermodynamic level or formation energy of this defect in an amorphous film, so those and their trends with composition are unchecked. r²SCAN and HSE06 make H a shallow donor in crystalline ZnO, In₂O₃ and β-Ga₂O₃, as H or muonium is observed to be, while DD-PBE0 and HISS put its (+1/−1) level 0.3 eV under β-Ga₂O₃'s conduction edge. In dense amorphous InGaZnO₄ each method makes the lowest H⁺ stabler than the lowest H⁻ up to the conduction edge, in all eight cells, and in HSE06 no neutral atom was stable at any of 58 sites, as measured carriers and muons imply. A hydroxyl beside two trapped electrons, which was searched after that check, is stabler than the cell's lowest H⁺ at the edge in one of them in DD-PBE0 and HISS, and in none in r²SCAN or HSE06. With no bar set, H⁻'s filled level there (at the 50 or so sites where it stood out from the valence band) was on average 27% shallower in HSE06 than a measured state that grows with H but may be OH's, and 3 to 6% deeper in HISS and DD-PBE0. Five of hydrogen's harmonic wavenumbers in crystalline ZnO and In₂O₃ were 5.3% from measured ones in r²SCAN (root mean square, with the stretches' anharmonicity taken out), which just misses our bar of 5%. HSE06's gap of amorphous InGaZnO₄ is 21% under measured ones, and DD-PBE0's and HISS's are 8 to 9% over.", "cell": {"name": "cell 6", "atoms": "Ga72 O108", "side_Å": 12.91, "film's_density_g/cm³": 5.26, "defects_per_cm³": "5e+20"}, "table_in_r²SCAN": {"columns": "the O and its metals; and at its lowest minimum, H's distances to that O and to the next in Å, the furthest move of an atom of the film in Å, and the energy. Energies are in eV, over the table's lowest.", "rows": ["72 Ga3 0.974 2.15 0.3 1.78", "73 Ga3 0.992 1.62 0.6 1.63", "74 Ga3 0.975 2.16 0.5 1.04", "75 Ga3 0.975 2.35 0.4 1.17", "76 Ga3 0.980 2.05 0.6 1.31", "77 Ga3 0.978 2.35 0.2 2.22", "79 Ga3 1.004 1.89 0.4 1.29", "80 Ga3 0.994 1.79 0.9 1.27", "82 Ga3 1.011 1.60 1.1 1.31", "83 Ga2 0.966 2.49 0.7 0.46", "84 Ga3 0.968 2.08 0.3 1.74", "85 Ga3 1.056 1.42 0.7 1.11", "86 Ga3 0.975 2.41 0.6 1.64", "87 Ga3 0.969 2.56 0.4 0.61", "88 Ga3 0.967 2.06 2.0 0.00", "89 Ga3 0.983 1.81 1.4 1.49", "90 Ga3 0.991 1.85 0.7 1.51", "91 Ga3 0.966 2.35 0.6 1.16", "92 Ga4 1.028 1.46 0.5 1.35", "93 Ga3 1.032 1.48 1.6 0.63", "94 Ga3 0.984 1.87 0.4 1.50", "95 Ga3 0.992 1.88 0.7 0.66", "96 Ga3 1.027 1.51 0.4 1.58", "97 Ga3 0.971 2.68 0.7 0.94", "98 Ga3 0.994 1.87 0.9 1.05", "99 Ga3 0.985 1.92 0.2 0.84", "100 Ga3 1.009 1.79 0.2 1.64", "101 Ga2 0.981 1.78 0.4 0.37", "102 Ga3 0.981 1.98 0.4 1.12", "103 Ga3 1.027 1.55 0.4 1.53", "104 Ga3 1.006 1.55 0.9 1.33", "105 Ga3 0.980 2.46 0.2 2.20", "106 Ga3 0.970 2.41 0.2 1.33", "107 Ga3 0.976 1.99 0.7 0.83", "108 Ga4 0.973 1.97 0.5 1.73", "109 Ga2 0.969 2.18 0.7 0.80", "110 Ga3 0.972 2.82 0.2 1.62", "111 Ga3 0.988 1.91 0.5 1.21", "112 Ga3 0.979 2.30 0.4 1.39", "113 Ga3 1.012 1.50 1.3 0.56", "114 Ga3 1.008 1.65 0.9 1.24", "115 Ga4 1.019 1.50 0.8 1.65", "116 Ga3 0.972 2.13 0.3 0.98", "117 Ga4 0.970 2.12 0.6 1.15", "118 Ga3 1.011 1.67 0.7 1.15", "119 Ga3 0.990 1.63 0.3 1.21", "120 Ga3 0.969 2.37 0.5 0.71", "121 Ga3 0.970 2.33 0.4 1.05", "122 Ga3 1.014 1.66 0.8 0.95", "123 Ga3 0.982 2.19 0.3 1.47", "124 Ga3 1.042 1.41 0.7 1.70", "125 Ga3 1.004 1.62 0.4 0.81", "126 Ga3 0.972 2.37 0.7 1.50", "127 Ga3 0.991 1.78 0.7 0.89", "128 Ga3 0.969 2.37 0.7 1.36", "129 Ga3 0.980 2.39 0.2 1.66", "130 Ga3 0.968 1.89 1.1 1.77", "132 Ga3 0.978 2.07 0.8 1.24", "133 Ga3 0.984 1.91 0.4 1.74", "134 Ga3 0.973 2.62 0.3 1.48", "135 Ga3 1.033 1.54 0.5 0.96", "136 Ga3 0.973 2.02 0.6 0.95", "137 Ga3 0.984 2.03 0.7 1.06", "138 Ga3 1.013 1.58 1.1 0.68", "139 Ga3 0.970 2.32 0.8 1.44", "140 Ga3 0.975 2.50 0.2 1.81", "141 Ga3 0.993 1.79 0.5 0.79", "142 Ga3 0.980 2.11 0.2 1.72", "143 Ga3 0.978 2.37 0.8 1.87", "144 Ga3 0.967 2.44 0.5 1.13", "145 Ga3 0.977 2.24 0.4 1.26", "146 Ga3 0.967 2.27 1.4 0.40", "147 Ga3 0.978 1.93 0.7 1.01", "148 Ga3 0.971 2.40 0.4 0.94", "149 Ga3 0.978 2.27 0.2 1.64", "150 Ga3 0.978 1.65 1.0 0.60", "151 Ga3 0.972 1.98 0.4 1.90", "152 Ga3 0.976 2.24 0.3 1.34", "153 Ga3 0.979 1.86 0.7 1.26", "154 Ga3 0.970 2.15 0.6 1.00", "155 Ga4 0.999 1.52 0.4 1.80", "156 Ga4 1.056 1.37 1.0 0.80", "158 Ga3 0.968 2.36 0.3 1.05", "159 Ga3 0.976 2.28 0.3 1.19", "160 Ga3 0.968 2.03 0.8 1.10", "161 Ga3 0.979 2.31 1.4 1.35", "162 Ga4 0.982 2.02 1.3 2.02", "164 Ga2 0.976 2.17 0.3 0.76", "165 Ga3 0.994 2.00 0.6 1.60", "166 Ga3 0.981 1.96 1.2 0.62", "167 Ga3 0.974 2.11 1.0 0.88", "168 Ga3 0.981 2.13 0.4 1.55", "169 Ga3 1.020 1.55 0.5 1.45", "170 Ga3 0.983 2.07 0.6 1.97", "171 Ga3 0.982 1.88 1.4 0.38", "172 Ga3 1.022 1.53 0.7 1.00", "173 Ga3 0.968 2.41 0.3 1.02", "174 Ga3 0.987 1.75 0.6 0.86", "175 Ga3 0.995 1.71 0.9 1.65", "176 Ga3 1.069 1.39 1.1 0.92", "177 Ga3 0.987 1.92 0.6 1.63", "178 Ga3 0.994 1.87 0.4 1.75", "179 Ga3 0.974 2.39 0.3 1.17"], "mean_eV": 1.23, "standard_deviation_eV": 0.43, "mean_by_metals_eV": {"Ga2": "0.60 at 4 sites", "Ga3": "1.24 at 92 sites", "Ga4": "1.50 at 7 sites"}}, "O_on_which_no_minimum_was_kept": {"Ga3": 5}, "cell's_gap_eV": {"r²SCAN": 2.29, "HSE06": 3.44, "DD-PBE0": 4.73, "HISS": 4.48, "HSE06, relaxed": 3.45}, "lowest_at_charge_+1": [{"site": "O 88 (Ga3)", "its_metals_in_the_perfect_film_(and_how_many_O_each_has)": "Ga at 1.82 Å (5 O), Ga at 1.84 Å (5 O), Ga at 2.09 Å (5 O)", "hydrogen_is": "a hydroxyl", "hydrogen": [{"nearest_O_Å": 0.967, "next_O_Å": 2.06, "between_those_O_Å": 2.57, "nearest_O's_metals": "Ga at 1.85 Å (5 O), Ga at 2.16 Å (6 O)", "Bader_charge_e": 0.61}], "H's_wavenumbers_cm⁻¹": [3714, 967, 570], "film's_change": {"furthest_move": "Ga by 1.97 Å", "move_over_0.5_Å": "3 Ga and 8 O", "bonds_broken": "6 Ga–O", "bonds_made": "8 Ga–O"}, "atoms_within_3.5_Å_xyz": "H 0.00 0.00 0.00; O 0.43 0.76 -0.42; O 0.58 -1.75 -0.93; Ga 0.27 2.44 0.35; Ga 1.55 -0.27 -1.95; O -2.12 -0.46 1.72; O 0.05 0.21 -3.10; Ga -0.85 -2.56 -1.71; Ga -1.11 0.39 3.01; O -0.34 2.05 2.50; O 1.95 2.38 1.29; O 3.02 -1.20 -1.10; Ga 2.14 -2.69 -0.35; O 0.73 -0.01 3.38", "formation_energy_eV": {"r²SCAN": -0.78, "HSE06": -0.53, "DD-PBE0": -0.06, "HISS": -0.26, "HSE06, relaxed": -0.47}}, {"site": "O 88 (Ga3)", "its_metals_in_the_perfect_film_(and_how_many_O_each_has)": "Ga at 1.82 Å (5 O), Ga at 1.84 Å (5 O), Ga at 2.09 Å (5 O)", "hydrogen_is": "a hydroxyl", "hydrogen": [{"nearest_O_Å": 0.968, "next_O_Å": 2.12, "between_those_O_Å": 2.59, "nearest_O's_metals": "Ga at 1.86 Å (5 O), Ga at 2.10 Å (6 O)", "Bader_charge_e": 0.62}], "H's_wavenumbers_cm⁻¹": [3702, 989, 568], "film's_change": {"furthest_move": "Ga by 1.78 Å", "move_over_0.5_Å": "3 Ga and 5 O", "bonds_broken": "4 Ga–O", "bonds_made": "8 Ga–O"}, "atoms_within_3.5_Å_xyz": "H 0.00 0.00 0.00; O 0.56 0.72 -0.31; O 0.62 -1.78 -0.97; Ga 1.55 -0.20 -1.91; Ga 0.31 2.45 0.34; O -2.00 -0.45 1.61; O -0.23 0.09 -2.77; Ga -1.03 0.37 2.95; O -0.30 2.05 2.43; Ga -0.81 -2.55 -1.79; O 0.80 -0.02 3.26; O 2.01 2.42 1.23; O -3.33 0.36 -0.97", "formation_energy_eV": {"r²SCAN": -0.64, "HSE06": -0.34, "DD-PBE0": 0.2, "HISS": 0.13, "HSE06, relaxed": -0.27}}], "lowest_H⁻_at_charge_−1,_from_173_starts": [{"hydrogen_is": "H on metal", "hydrogen": [{"nearest_O_Å": 2.551, "its_metals": "Ga at 1.60 Å (4 O)", "Bader_charge_e": -0.45}], "H's_wavenumbers_cm⁻¹": [1734, 814, 683], "film's_change": {"furthest_move": "O by 0.39 Å", "bonds_broken": "1 Ga–O", "bonds_made": "1 Ga–O"}, "atoms_within_3.5_Å_xyz": "H 0.00 0.00 0.00; Ga 1.33 -0.54 0.71; O 2.25 1.21 0.04; O 0.32 -1.73 1.88; O 1.94 -1.73 -0.65; O 0.62 1.53 2.23; O -2.00 1.75 0.94; Ga -1.96 -1.64 -1.31; Ga 1.03 -1.63 -2.22; O -2.61 -1.28 0.49; Ga -1.52 -1.75 1.87; O -2.63 0.34 -1.46; O -0.76 -2.94 -0.60; Ga -1.17 1.39 2.54; Ga 1.49 2.63 0.98; O -0.70 -1.39 -2.80; Ga -3.19 0.48 0.29", "formation_energy_eV": {"r²SCAN": 0.45, "HSE06": 0.26, "DD-PBE0": -0.29, "HISS": -0.17, "HSE06, relaxed": 0.24}}, {"hydrogen_is": "H on metal", "hydrogen": [{"nearest_O_Å": 2.583, "its_metals": "Ga at 1.60 Å (3 O), Ga at 2.04 Å (5 O)", "Bader_charge_e": -0.43}], "H's_wavenumbers_cm⁻¹": [1774, 845, 727], "film's_change": {"furthest_move": "O by 1.37 Å", "move_over_0.5_Å": "2 O", "bonds_broken": "2 Ga–O", "bonds_made": "2 Ga–O"}, "atoms_within_3.5_Å_xyz": "H 0.00 0.00 0.00; Ga -1.06 1.12 -0.42; Ga -0.69 -1.37 -1.35; O -1.89 -1.76 0.07; O -1.91 0.24 -1.81; O 0.67 -0.73 -2.59; O 2.23 -1.02 1.32; O -0.20 2.58 -1.13; O -2.19 1.58 0.93; O 0.54 -2.76 -0.70; O 2.56 1.34 -0.60; Ga 2.81 0.66 1.08; O 1.71 1.77 2.15", "formation_energy_eV": {"r²SCAN": 0.46, "HSE06": 0.28, "DD-PBE0": -0.27, "HISS": -0.09, "HSE06, relaxed": 0.26}}, {"hydrogen_is": "H on metal", "hydrogen": [{"nearest_O_Å": 2.503, "its_metals": "Ga at 1.57 Å (4 O)", "Bader_charge_e": -0.43}], "H's_wavenumbers_cm⁻¹": [1865, 783, 666], "film's_change": {"furthest_move": "O by 1.53 Å", "move_over_0.5_Å": "3 O and 1 Ga", "bonds_broken": "3 Ga–O", "bonds_made": "2 Ga–O"}, "atoms_within_3.5_Å_xyz": "H 0.00 0.00 0.00; Ga -1.07 -0.58 0.99; Ga 2.15 1.17 0.41; O -0.89 0.64 -2.25; O -1.00 -2.42 0.31; O 1.54 1.78 -1.21; O -1.49 1.26 1.79; O 2.50 -0.62 1.01; O -0.13 -0.91 2.62; O 1.39 1.84 1.88; Ga -1.76 1.99 -1.37; O -0.78 2.94 -0.14; O -2.97 -0.53 0.99; Ga 1.01 1.04 -2.84; O 1.78 -2.51 -1.02; Ga -0.32 2.67 1.83; Ga 1.57 -1.56 2.39", "formation_energy_eV": {"r²SCAN": 0.55, "HSE06": 0.21, "DD-PBE0": -0.44, "HISS": -0.51, "HSE06, relaxed": 0.2}, "notes": ["It came from the search at a single site, whose runs are in that one's record.", "The film doesn't go back once this form is undone, but in r²SCAN stays 0.07 eV over where it began, which could hide a gain of its own."]}], "level_(+1/−1)_with_H⁻_alone_at_−1,_from_the_conduction_edge_eV": {"r²SCAN": 0.61, "HSE06": 0.37, "DD-PBE0": -0.19, "HISS": -0.12, "HSE06, relaxed": 0.33}, "methods_agree_on_its_sign": false, "lowest_hydroxyls_beside_two_trapped_electrons_at_charge_−1,_from_334_starts": [{"hydrogen_is": "a hydroxyl", "hydrogen": [{"nearest_O_Å": 0.968, "next_O_Å": 2.59, "between_those_O_Å": 2.85, "nearest_O's_metals": "Ga at 1.98 Å (5 O), Ga at 2.01 Å (6 O)", "Bader_charge_e": 0.57}], "trapped_electrons": {"of_the_highest_filled_level": "Ga with 3 O has 20% (and gains 0.66 e), Ga with 3 O has 19% (and gains 0.58 e)", "closest_of_those_metals": "Ga–Ga at 2.48 Å, against 3.08 in the perfect film"}, "H's_wavenumbers_cm⁻¹": [3690, 1042, 488], "film's_change": {"furthest_move": "O by 3.55 Å", "move_over_0.5_Å": "3 O and 1 Ga", "bonds_broken": "6 Ga–O", "bonds_made": "5 Ga–O"}, "atoms_within_3.5_Å_xyz": "H 0.00 0.00 0.00; O 0.53 0.76 -0.27; Ga 2.35 -0.02 -0.24; Ga -0.82 2.13 -0.84; O 1.70 -1.77 -0.84; O -2.08 0.65 -1.41; Ga -0.94 -1.47 2.17; Ga -2.26 0.55 1.58; O 2.34 -0.81 1.52; O -1.85 2.24 0.86; O 0.10 -2.77 1.34; O 0.30 -0.72 -3.10; Ga 0.48 -2.39 -2.07; Ga 1.08 0.92 -2.91; O -1.44 -2.29 -2.00; O -0.03 2.32 -2.52; O 2.68 0.86 -2.00", "formation_energy_eV": {"r²SCAN": 0.12, "HSE06": -0.15, "DD-PBE0": -0.66, "HISS": -0.51, "HSE06, relaxed": -0.15}, "notes": ["The film doesn't go back once this form is undone, but in r²SCAN stays 0.54 eV over where it began, which could hide a gain of its own."]}, {"hydrogen_is": "a hydroxyl", "hydrogen": [{"nearest_O_Å": 1.005, "next_O_Å": 1.51, "between_those_O_Å": 2.51, "nearest_O's_metals": "Ga at 1.89 Å (5 O), Ga at 2.00 Å (3 O)", "Bader_charge_e": 0.64}], "trapped_electrons": {"of_the_highest_filled_level": "Ga with 3 O has 25% (and gains 0.70 e), Ga with 4 O has 18% (and gains 0.47 e)", "closest_of_those_metals": "Ga–Ga at 2.45 Å, against 2.77 in the perfect film"}, "H's_wavenumbers_cm⁻¹": [2875, 1262, 965], "film's_change": {"furthest_move": "O by 1.56 Å", "move_over_0.5_Å": "3 O and 1 Ga", "bonds_broken": "3 Ga–O", "bonds_made": "3 Ga–O"}, "atoms_within_3.5_Å_xyz": "H 0.00 0.00 0.00; O 0.82 -0.47 -0.34; O -1.35 0.45 0.52; Ga 0.51 -1.26 -2.03; Ga 1.93 -1.24 1.13; Ga -2.49 -0.52 -0.59; O -1.36 -1.76 -1.38; Ga -0.89 0.02 2.51; O 0.88 -0.70 2.60; Ga -1.86 2.19 0.90; O 3.01 0.23 0.76; Ga 2.88 0.54 -1.12; O -0.11 -0.01 -3.23; O -0.99 1.99 2.48; O -2.04 -1.43 2.25; O 2.47 -0.85 -2.27; O -2.79 0.68 -1.96", "formation_energy_eV": {"r²SCAN": 0.13, "HSE06": -0.17, "DD-PBE0": -0.73, "HISS": -0.57, "HSE06, relaxed": -0.19}, "notes": ["The film doesn't go back once this form is undone, but in r²SCAN stays 0.07 eV over where it began, which could hide a gain of its own."]}, {"hydrogen_is": "a hydroxyl", "hydrogen": [{"nearest_O_Å": 0.973, "next_O_Å": 1.91, "between_those_O_Å": 2.83, "nearest_O's_metals": "Ga at 1.88 Å (5 O), Ga at 1.97 Å (5 O)", "Bader_charge_e": 0.63}], "trapped_electrons": {"of_the_highest_filled_level": "Ga with 3 O has 26% (and gains 0.78 e), Ga with 4 O has 15% (and gains 0.39 e)", "closest_of_those_metals": "Ga–Ga at 2.39 Å, against 4.20 in the perfect film"}, "H's_wavenumbers_cm⁻¹": [3558, 998, 588], "film's_change": {"furthest_move": "Ga by 1.62 Å", "move_over_0.5_Å": "1 Ga", "bonds_broken": "2 Ga–O", "bonds_made": "1 Ga–O"}, "atoms_within_3.5_Å_xyz": "H 0.00 0.00 0.00; O -0.91 -0.06 0.34; O 1.56 0.85 -0.70; Ga -2.28 1.13 -0.12; Ga -1.78 -1.34 1.57; Ga 0.85 2.54 -0.50; O 2.06 -1.39 1.15; O -0.99 2.61 -0.01; Ga 2.62 0.44 0.97; O 1.51 0.92 2.38; O -1.51 -2.64 0.22; O -1.21 -1.43 -2.63; Ga 2.67 -0.16 -1.93; O 2.16 -1.90 -1.70; O -0.54 -1.54 2.92; Ga 1.28 -1.26 2.84; O -2.50 1.06 -2.02; O -3.21 -0.23 1.14", "formation_energy_eV": {"r²SCAN": 0.36, "HSE06": 0.15, "DD-PBE0": -0.35, "HISS": -0.1, "HSE06, relaxed": 0.14}}], "that_level_with_the_lower_of_H⁻_and_a_hydroxyl_beside_two_trapped_electrons_eV": {"r²SCAN": 0.45, "HSE06": 0.18, "DD-PBE0": -0.34, "HISS": -0.15, "HSE06, relaxed": 0.14}, "methods_agree_on_that_one's_sign": false, "notes": ["The defect was undone at 61 minima of charge +1, and the film gained under 0.05 eV at each."], "run_times": ["rough r²SCAN relaxations of a search, in our DFT code, 173 runs (180 to 181 atoms): 137 to 3,441 s each on 4 vCPUs (AMD EPYC, Intel Xeon).", "r²SCAN single points at the search's sites, with the search for lower states, in our DFT code, 5 runs (181 atoms): 24 to 86 s each on one H200.", "r²SCAN single points at the search's sites, with the search for lower states, in our DFT code (181 atoms): 14 s on one H100.", "r²SCAN relaxation and single point, in our DFT code, 3 runs (181 atoms): 11 to 15 s each on one H200.", "single points in HSE06, DD-PBE0, HISS, with the search for lower states, in our DFT code, 14 runs (180 to 181 atoms): 35 to 54 s each on one H200.", "HSE06 relaxation and single point, in our DFT code, 5 runs (180 to 181 atoms): 19 to 27 s each on one H200.", "r²SCAN relaxation and single point, in our DFT code (181 atoms): 11 s on one H100.", "r²SCAN relaxation and single point, in our DFT code, 7 runs (180 to 181 atoms): 165 to 887 s each on 8 vCPUs (AMD EPYC, Intel Xeon).", "rough r²SCAN relaxations of a search, in our DFT code (180 atoms): 62 s on 8 vCPUs (AMD EPYC).", "single points in r²SCAN, HSE06, DD-PBE0, HISS, with the search for lower states, in our DFT code (180 atoms): 147 s on one H200.", "single points in HSE06, with the search for lower states, in our DFT code (180 atoms): 38 s on one H200.", "the whole cell's rough r²SCAN force constants, by finite differences, in our DFT code, 11 runs (181 atoms): 113 to 140 s each on one H200.", "r²SCAN saddle search and single point, in our DFT code, 9 runs (181 atoms): 12 to 14 s each on one H200.", "HSE06 saddle search and single point, in our DFT code, 9 runs (181 atoms): 25 to 58 s each on one H200.", "the molecule H₂ in each method, in our DFT code (2 atoms): 47 s on one H200.", "r²SCAN saddle search and single point, in our DFT code, 5 runs (181 atoms): 218 to 281 s each on 8 vCPUs (AMD EPYC).", "single points in HSE06, DD-PBE0, HISS, with the search for lower states, in our DFT code, 9 runs (181 atoms): 39 to 48 s each on one H100.", "HSE06 saddle search and single point, in our DFT code, 5 runs (181 atoms): 28 to 37 s each on one H100.", "the whole cell's rough r²SCAN force constants, by finite differences, in our DFT code, 5 runs (181 atoms): 134 to 158 s each on one H100.", "HSE06 relaxation and single point, in our DFT code, 4 runs (181 atoms): 22 to 24 s each on one H100.", "r²SCAN force constants by finite differences, in our DFT code, 4 runs (181 atoms): 10 to 13 s each on one H200.", "r²SCAN force constants by finite differences, in our DFT code, 3 runs (181 atoms): 387 to 1,709 s each on 8 vCPUs (AMD EPYC, Intel Xeon)."]}